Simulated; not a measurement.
{"formula": "Ba2HoTaO6", "space_group": "I4/m", "property": "relaxed structure and formation energy", "method": {"name": "r²SCAN", "program": "our DFT code", "known_error": "On compounds of trivalent lanthanides with 4f in the core in our tests, it missed measured volumes by 1.5% and five formation enthalpies by 0.1 eV per atom on average. Its competing phases and elements may have used any of our builds. Put on one zero, their energies agreed within 0.13 meV per atom in nine of ten, but about one magnetic run in fifty ended in another state."}, "notes": ["A learned potential took the relaxation's first steps, and DFT finished it. No distortion of lower symmetry was looked for, except any that an order of spins or orbitals brings, so the crystal may be unstable against one.", "The values with spin–orbit coupling rest on a further run, with no atom moved. All the others leave it out. In our tests on six compounds, our DFT code and VASP differed by 0.01 eV per atom on average in the coupling's effect on the formation energy.", "The hull is built from a list of measured and predicted phases of these elements, in the same method. Most of those were relaxed by a learned potential and then loosely by DFT, which in a few left the potential's cell as it was.", "A label such as O1 counts that element's sites, in the structure's order.", "The formation energy is relative to bcc Ba, hcp Ho (taken without spin, though weak 5d moments would lower that metal by about 20 meV per atom in r²SCAN with 4f frozen), bcc Ta and O₂ molecules.", "Ho is calculated as trivalent, with its 4f electrons held in the core, so their moment and levels are left out. Its PAW file is pslibrary's, regenerated with an added f projector that was set by agreement with VASP.", "Holding 4f in the core leaves false steps in formation energy from one lanthanide to the next. In our tests against measurement, and relative to La₂O₃, the sesquioxides in plain r²SCAN are bound too weakly by 0.4 eV for each Pr, 0.25 for Nd and 0.1 for Sm, and too strongly by up to 0.1 for Tb to Er and 0.2 for Tm. Gd's and Lu's, with 4f in the valence, are 0.15 and 0.2 too weak on that scale. The steps are smaller in alloys. The energy above the hull mostly cancels these steps. A frozen 4f shell overstates the lanthanides' contraction. In our r²SCAN tests against measured cells, insulators' volumes were typically 2% too large with Pr or Nd and 1 to 2% too small with Dy to Tm, against 0.5% too large with Y, La or Lu.", "The gap in r²SCAN is usually too narrow, but the 4f levels that are left out, above all Pr's and Tb's, can really lie inside a wide gap, and make the real one narrower still.", "With spin–orbit coupling a gap in r²SCAN is usually too narrow, so it needn't be nearer the real one than the gap without.", "Its values with spin–orbit coupling are our DFT code's without it, plus the changes that VASP finds in r²SCAN, since our DFT code can't add it with our PAW files that hold 4f electrons in the core."], "caution": "Some of these results are doubtful; see the notes after them.", "values": {"formation_energy_eV_per_atom": -3.5, "energy_above_hull_meV_per_atom": 0, "band_gap_eV": 4.08, "gap_is_direct": true, "least_direct_gap_eV": 4.08, "density_g_per_cm3": 7.94, "volume_Å3_per_atom": 14.99, "magnetic_order_without_4f_moments": "none", "formation_energy_with_spin_orbit_eV_per_atom": -3.486, "band_gap_with_spin_orbit_eV": 3.97, "least_direct_gap_with_spin_orbit_eV": 3.97, "dimensions_of_bonding": 3, "is_polar": false, "nearest_neighbours_Å": {"Ta–O": 2.0, "Ho–O": 2.23, "Ba–O": 2.86}, "neighbours": {"Ba": "12 O (4 at 2.86, 4 at 2.98 and 4 at 3.12 Å) [BaO₁₂ cuboctahedron]", "Ho": "6 O at 2.23 Å [HoO₆ octahedron]", "Ta": "6 O at 2.00 Å [TaO₆ octahedron]", "O1": "1 Ta at 2.00 Å, 1 Ho at 2.23 Å and 4 Ba at 2.98 Å", "O2": "1 Ta at 2.00 Å, 1 Ho at 2.23 Å and 4 Ba (2 at 2.86 and 2 at 3.12 Å)"}, "shortest_distances_of_other_pairs_Å": {"Ba–Ho": 3.65, "Ba–Ta": 3.65}, "lowest_mixture_of_other_formulas": [{"formula": "Ba4Ta2O9", "space_group": "P6_3/m", "share_of_atoms": 0.75, "formation_energy_eV_per_atom": -3.232, "structure_is_from": "the Materials Project"}, {"formula": "Ho2O3", "space_group": "Ia-3", "share_of_atoms": 0.25, "formation_energy_eV_per_atom": -3.946, "structure_is_from": "the Materials Project"}], "energy_above_that_mixture_meV_per_atom": -89}, "structure": {"cell": {"a": 5.954, "c": 8.454}, "sites": [["Ba", "4d", 0, 0.5, 0.25], ["Ho", "2a", 0, 0, 0], ["Ta", "2b", 0, 0, 0.5], ["O", "4e", 0, 0, 0.2638], ["O", "8h", 0.2423, 0.2856, 0]], "relaxed_in": "r²SCAN", "before_relaxation": {"source": "a calculated one from the Materials Project", "space_group": "I4/m", "cell": {"a": 6.014, "c": 8.531}, "sites": [["Ba", "4d", 0, 0.5, 0.25], ["Ho", "2a", 0, 0, 0], ["Ta", "2b", 0, 0, 0.5], ["O", "4e", 0, 0, 0.2636], ["O", "8h", 0.2439, 0.2837, 0]]}}, "notes_on_the_results": {"notes": ["Through its 12 O, Ba shares faces with 6 Ba, 4 Ho and 4 Ta, and corners with 12 Ba. Through its 6 O, Ho shares faces with 8 Ba, and corners with 6 Ta. Through its 6 O, Ta shares faces with 8 Ba, and corners with 6 Ho.", "Another structure of this formula, one from the Materials Project in space group Fm-3m, is level with the crystal, and has nearly the same volume.", "The relaxed crystal is itself among the listed phases, one from the Materials Project, and the Materials Project or the COD lists a sample in its space group.", "No moments survive from a start with parallel spins.", "The band gap is direct, at Γ.", "In VASP's r²SCAN, the gap with spin–orbit coupling is 3.97 eV, against 4.08 eV without it. Its band edges weren't searched for again with spin–orbit coupling, so its gap with that may be too wide."]}, "run_times": {"relaxation_and_ground_state": ["Our DFT code, r²SCAN single point, 2 runs (10 atoms): 7 s (4×4×4 k-mesh, spin-polarised) and 14 s (245 k-points) on 4 vCPUs (Intel Xeon).", "Our DFT code, r²SCAN relaxation (10 atoms, 4×4×4 k-mesh, 7 steps): 9 s on 4 vCPUs (AMD EPYC 9R45).", "Our DFT code, r²SCAN single point with band energies, 2 runs (10 atoms, 4×4×4 k-mesh): 6 s (bands at 22 k-points) and 19 s (bands at 76 k-points) on 4 vCPUs."]}}